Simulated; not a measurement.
{"material": "amorphous Al₀.₈Hf₀.₂O₀.₉₇N₀.₄₂ on GaN", "family": "amorphous insulators on GaN and silicon carbide", "design": {"channel": "GaN", "host": "Al", "guest": "Hf", "share": 0.2, "nitrogen": 0.3}, "what": "one cell of amorphous Al₀.₈Hf₀.₂O₀.₉₇N₀.₄₂", "formula": "Al41Hf10N21O50", "method": "Quenched from the melt with the learned potential PET-MAD, which also gave the vibrations, and relaxed with its cell in r²SCAN (our DFT code). The gap with vibrations is from one snapshot, so its difference from the gap at rest is noisy. A gap is at Γ. It passes over one filled level for every 20 anions, and up to as many empty ones that are spread over fewer than ten atoms. The optical permittivity is from r²SCAN in VASP.", "check_against_measurements": {"summary": "Barriers for holes were compared with 18 photoemission values from three groups, mostly of simple oxides on GaN. A change of insulator within one group's values was 0.63 eV off, against 1.03 eV for predicting no change, but among the metal oxides alone it was hardly better than predicting no change. Barriers for electrons failed the same check (1.6 eV off, no better than no change), and oxynitrides, the interface's own dipole and the other properties are unchecked.", "properties": {"barrier for holes": {"bar": "missed, with an error in a change of 0.63 eV, where 0.5 was allowed and predicting no change gives 1.03", "least_change_taken_as_resolved": "0.65 eV"}}, "failed": {"barrier for electrons": "an error in a change of 1.63 eV, against a bar of 0.50 and 1.60 for predicting no change"}}, "known_limit": "Against 12 measured cases on GaN and SiC, ten of this method's conduction edges were within about 0.8 eV, as often high as low. MgO's was about 3 eV too low, and that of an oxide of Al and Ti 1.5 eV too high. So a change in the barrier for electrons between insulators was no better than predicting none.", "caveats": ["By our own rule, a cell is partly crystallised if its cations' strongest Bragg peak is over half a perfect crystal's. Glassy ones have 0.15 to 0.4 of it, and some lie between.", "The hybrid's gaps of these glasses can miss those of real films by about 2 eV either way. Silica's is 9.9 eV against a measured 8.9 (Afanas'ev and Stesmans, 2000), and MgO's barriers on GaN are 2.3 eV for holes and 0.1 for electrons, against a measured 1.2 and 2.8 (Supardan and colleagues, 2019)."], "quench_ps": 14.1, "partly_crystallised": false, "gap_ev": {"r2scan": 3.734, "hse06": 4.601, "dielectric_dependent_pbe0": 5.567, "dielectric_dependent_pbe0_with_vibrations": 5.449}, "cations": {"Al": {"anions_around": 4.366, "median_bond_angstrom": 1.849}, "Hf": {"anions_around": 6.2, "median_bond_angstrom": 2.125}}, "largest_force_left_ev_angstrom": 0.041, "structure_from_learned_potential": {"lattice_angstrom": [[11.257, 0.0, 0.0], [0.0, 11.257, 0.0], [0.0, 0.0, 11.257]], "sites_fractional": [["Al", 0.2616, 0.8236, 0.918], ["Al", 0.8033, 0.6269, 0.1498], ["O", 0.2663, 0.6891, 0.8218], ["Al", 0.6543, 0.2623, 0.4246], ["N", 0.884, 0.3687, 0.2586], ["N", 0.0414, 0.2998, 0.7179], ["N", 0.7355, 0.7236, 0.2605], ["Al", 0.003, 0.9661, 0.9035], ["Al", 0.1923, 0.2482, 0.638], ["N", 0.9016, 0.3781, 0.9643], ["Al", 0.7716, 0.4871, 0.9602], ["N", 0.4204, 0.8434, 0.951], ["Al", 0.4645, 0.6996, 0.0272], ["N", 0.1857, 0.0817, 0.6221], ["N", 0.2521, 0.9956, 0.3461], ["N", 0.5359, 0.7789, 0.6857], ["Al", 0.0507, 0.6225, 0.2991], ["Hf", 0.3925, 0.4149, 0.5703], ["N", 0.1433, 0.9178, 0.9892], ["Al", 0.6176, 0.8214, 0.2103], ["O", 0.48, 0.0956, 0.0074], ["O", 0.1568, 0.7466, 0.2584], ["O", 0.9058, 0.0641, 0.5907], ["O", 0.2213, 0.6967, 0.0377], ["Hf", 0.5024, 0.1251, 0.5895], ["Al", 0.2166, 0.4349, 0.386], ["O", 0.4283, 0.1441, 0.2643], ["O", 0.7987, 0.6427, 0.9878], ["Al", 0.9562, 0.6835, 0.7808], ["O", 0.0536, 0.1071, 0.2811], ["O", 0.9743, 0.8768, 0.2016], ["Al", 0.2123, 0.1439, 0.277], ["Al", 0.8883, 0.3997, 0.42], ["Hf", 0.8381, 0.9908, 0.1769], ["O", 0.0025, 0.9247, 0.7578], ["Al", 0.2245, 0.392, 0.1244], ["O", 0.8976, 0.4969, 0.5477], ["N", 0.2082, 0.3873, 0.5538], ["Al", 0.4785, 0.5985, 0.3301], ["Al", 0.9036, 0.2069, 0.9627], ["O", 0.4179, 0.6581, 0.1813], ["O", 0.4335, 0.0278, 0.7496], ["O", 0.3631, 0.2334, 0.6515], ["Al", 0.2732, 0.0378, 0.7512], ["O", 0.6737, 0.4764, 0.8417], ["Al", 0.413, 0.4245, 0.9736], ["O", 0.3801, 0.5717, 0.653], ["Al", 0.7049, 0.0505, 0.7865], ["O", 0.7059, 0.9578, 0.6503], ["O", 0.9456, 0.2732, 0.4855], ["N", 0.9692, 0.6012, 0.1581], ["N", 0.3781, 0.4829, 0.3981], ["Hf", 0.0693, 0.4918, 0.6141], ["Al", 0.1851, 0.5889, 0.9072], ["O", 0.0804, 0.5171, 0.4142], ["Al", 0.263, 0.6572, 0.1827], ["O", 0.504, 0.7266, 0.4133], ["O", 0.251, 0.2905, 0.3229], ["O", 0.8163, 0.7647, 0.7823], ["Al", 0.7119, 0.7833, 0.6583], ["Al", 0.978, 0.2346, 0.218], ["Al", 0.2565, 0.9601, 0.5112], ["O", 0.6891, 0.6185, 0.6492], ["Al", 0.4973, 0.8848, 0.8053], ["N", 0.4445, 0.9799, 0.4929], ["Al", 0.2197, 0.7513, 0.685], ["Al", 0.4001, 0.1769, 0.1127], ["O", 0.8747, 0.1555, 0.1151], ["O", 0.2572, 0.4717, 0.988], ["O", 0.5012, 0.2723, 0.472], ["O", 0.6048, 0.7583, 0.0612], ["N", 0.0831, 0.3212, 0.1295], ["O", 0.6287, 0.2667, 0.2694], ["O", 0.2075, 0.5181, 0.2287], ["N", 0.809, 0.9605, 0.3594], ["O", 0.6821, 0.1385, 0.511], ["N", 0.3876, 0.341, 0.1199], ["O", 0.8257, 0.7929, 0.5401], ["O", 0.6003, 0.1692, 0.7487], ["O", 0.7354, 0.4837, 0.1171], ["Hf", 0.0877, 0.9183, 0.3305], ["Al", 0.9886, 0.767, 0.5362], ["N", 0.6324, 0.941, 0.8828], ["Hf", 0.8935, 0.2334, 0.6448], ["Al", 0.7851, 0.4973, 0.6645], ["Al", 0.7123, 0.4028, 0.2532], ["O", 0.9661, 0.7272, 0.3849], ["O", 0.5704, 0.4835, 0.2759], ["Hf", 0.4515, 0.339, 0.2935], ["Hf", 0.5288, 0.5897, 0.7442], ["O", 0.2793, 0.128, 0.8791], ["O", 0.2996, 0.8076, 0.5598], ["O", 0.4851, 0.9085, 0.214], ["O", 0.2507, 0.1241, 0.122], ["O", 0.4704, 0.5746, 0.932], ["O", 0.7589, 0.3416, 0.6867], ["O", 0.0397, 0.6796, 0.9116], ["O", 0.0352, 0.1198, 0.9401], ["O", 0.7298, 0.3958, 0.4268], ["Al", 0.6126, 0.3374, 0.7779], ["Al", 0.8197, 0.7957, 0.3753], ["O", 0.2422, 0.8893, 0.7685], ["N", 0.0806, 0.899, 0.507], ["Al", 0.1788, 0.0798, 0.9937], ["N", 0.4824, 0.319, 0.8781], ["Al", 0.4179, 0.9974, 0.3252], ["O", 0.8245, 0.1417, 0.8372], ["Al", 0.9989, 0.41, 0.8361], ["Al", 0.9631, 0.434, 0.1241], ["Al", 0.7788, 0.0091, 0.5132], ["Al", 0.4583, 0.8097, 0.5372], ["N", 0.0666, 0.6829, 0.6506], ["N", 0.8947, 0.8946, 0.0019], ["O", 0.5486, 0.4253, 0.6611], ["O", 0.1262, 0.4924, 0.7983], ["O", 0.9059, 0.5298, 0.767], ["Al", 0.4473, 0.1643, 0.8615], ["Hf", 0.0419, 0.7753, 0.0669], ["O", 0.6779, 0.9511, 0.1215], ["Al", 0.0419, 0.9975, 0.6291], ["Al", 0.5356, 0.9471, 0.0312], ["Hf", 0.7507, 0.8128, 0.9456]]}, "structure_after_r2scan": {"lattice_angstrom": [[11.361, 0.197, 0.234], [0.197, 11.022, -0.052], [0.234, -0.052, 11.32]], "sites_fractional": [["Al", 0.2629, 0.8161, 0.9166], ["Al", 0.8111, 0.6217, 0.1475], ["O", 0.2683, 0.6744, 0.8248], ["Al", 0.6547, 0.2698, 0.4236], ["N", 0.8749, 0.3953, 0.2464], ["N", 0.0324, 0.2957, 0.6948], ["N", 0.7463, 0.7282, 0.2567], ["Al", 0.0026, 0.9737, 0.9069], ["Al", 0.1955, 0.248, 0.6353], ["N", 0.9053, 0.3748, 0.9676], ["Al", 0.7722, 0.4857, 0.9606], ["N", 0.4196, 0.8389, 0.9512], ["Al", 0.4674, 0.6982, 0.0293], ["N", 0.1894, 0.0793, 0.6236], ["N", 0.2564, 0.9978, 0.3471], ["N", 0.5351, 0.7834, 0.679], ["Al", 0.055, 0.6172, 0.292], ["Hf", 0.3894, 0.4223, 0.5679], ["N", 0.1432, 0.9204, 0.9844], ["Al", 0.6207, 0.8185, 0.2101], ["O", 0.4778, 0.0924, 0.0026], ["O", 0.1602, 0.7462, 0.2641], ["O", 0.9062, 0.0778, 0.5863], ["O", 0.2176, 0.6956, 0.0376], ["Hf", 0.5043, 0.1276, 0.59], ["Al", 0.2128, 0.4335, 0.3879], ["O", 0.4386, 0.145, 0.2598], ["O", 0.8083, 0.6417, 0.9853], ["Al", 0.9594, 0.683, 0.7827], ["O", 0.0561, 0.1024, 0.2837], ["O", 0.9789, 0.8809, 0.2065], ["Al", 0.2068, 0.145, 0.275], ["Al", 0.8915, 0.4207, 0.4042], ["Hf", 0.8349, 0.9894, 0.1838], ["O", 0.0034, 0.9383, 0.7605], ["Al", 0.2232, 0.3871, 0.1323], ["O", 0.894, 0.4647, 0.5599], ["N", 0.2093, 0.3927, 0.5532], ["Al", 0.4695, 0.6027, 0.3278], ["Al", 0.892, 0.2036, 0.983], ["O", 0.4134, 0.6551, 0.179], ["O", 0.4321, 0.0303, 0.7487], ["O", 0.3604, 0.2407, 0.6483], ["Al", 0.2716, 0.031, 0.7527], ["O", 0.6816, 0.4715, 0.8395], ["Al", 0.4089, 0.425, 0.9763], ["O", 0.3728, 0.5919, 0.6437], ["Al", 0.7042, 0.0519, 0.7966], ["O", 0.7118, 0.9607, 0.6556], ["O", 0.9512, 0.2689, 0.4245], ["N", 0.9784, 0.6034, 0.15], ["N", 0.3698, 0.4882, 0.3965], ["Hf", 0.0642, 0.4902, 0.6159], ["Al", 0.1788, 0.5793, 0.9072], ["O", 0.0616, 0.5029, 0.4091], ["Al", 0.261, 0.656, 0.1786], ["O", 0.5091, 0.7316, 0.4032], ["O", 0.2539, 0.2879, 0.3257], ["O", 0.8206, 0.7678, 0.7842], ["Al", 0.7157, 0.7854, 0.6641], ["Al", 0.9713, 0.2427, 0.249], ["Al", 0.254, 0.9594, 0.5091], ["O", 0.6904, 0.6185, 0.6615], ["Al", 0.4952, 0.886, 0.8059], ["N", 0.4499, 0.9858, 0.4893], ["Al", 0.2448, 0.7293, 0.679], ["Al", 0.4011, 0.1754, 0.1132], ["O", 0.8736, 0.1598, 0.1395], ["O", 0.251, 0.4657, 0.9936], ["O", 0.5013, 0.28, 0.472], ["O", 0.6045, 0.7537, 0.0626], ["N", 0.0851, 0.315, 0.1485], ["O", 0.6347, 0.2688, 0.2699], ["O", 0.2029, 0.5196, 0.2341], ["N", 0.8038, 0.9607, 0.3648], ["O", 0.6835, 0.1462, 0.5126], ["N", 0.3885, 0.3434, 0.1228], ["O", 0.8284, 0.7875, 0.5423], ["O", 0.5977, 0.1664, 0.7482], ["O", 0.7211, 0.4902, 0.1103], ["Hf", 0.0932, 0.9199, 0.3303], ["Al", 0.993, 0.7679, 0.5356], ["N", 0.6289, 0.932, 0.8814], ["Hf", 0.8944, 0.2572, 0.5956], ["Al", 0.7791, 0.4903, 0.6894], ["Al", 0.7098, 0.4101, 0.2488], ["O", 0.9688, 0.7217, 0.3864], ["O", 0.567, 0.4853, 0.2802], ["Hf", 0.4541, 0.3382, 0.2921], ["Hf", 0.52, 0.5984, 0.7431], ["O", 0.2734, 0.1294, 0.8779], ["O", 0.3046, 0.8077, 0.551], ["O", 0.4866, 0.9081, 0.208], ["O", 0.2553, 0.1216, 0.1224], ["O", 0.4702, 0.5725, 0.9316], ["O", 0.755, 0.3293, 0.6872], ["O", 0.0421, 0.6785, 0.9085], ["O", 0.0314, 0.1286, 0.948], ["O", 0.7338, 0.3996, 0.4271], ["Al", 0.6079, 0.3341, 0.7784], ["Al", 0.8228, 0.7935, 0.3776], ["O", 0.2571, 0.8767, 0.7649], ["N", 0.0792, 0.9026, 0.5062], ["Al", 0.1754, 0.085, 0.9978], ["N", 0.476, 0.3189, 0.8759], ["Al", 0.4205, 0.0001, 0.3246], ["O", 0.8047, 0.1313, 0.8796], ["Al", 0.9979, 0.3931, 0.8313], ["Al", 0.9718, 0.4312, 0.1171], ["Al", 0.7802, 0.013, 0.5183], ["Al", 0.4631, 0.8161, 0.531], ["N", 0.0723, 0.6793, 0.6487], ["N", 0.8978, 0.8951, 0.0057], ["O", 0.5405, 0.4317, 0.6656], ["O", 0.1261, 0.4748, 0.8014], ["O", 0.9105, 0.5255, 0.768], ["Al", 0.4415, 0.1626, 0.8606], ["Hf", 0.0396, 0.7784, 0.0651], ["O", 0.6815, 0.9468, 0.1173], ["Al", 0.0413, 0.0062, 0.6303], ["Al", 0.5336, 0.9409, 0.0331], ["Hf", 0.7538, 0.8153, 0.9526]]}, "run_times": ["r²SCAN and HSE06 on the channel's crystal in our DFT code (4 atoms): 11 s on 16 vCPUs (Intel Xeon).", "melt, quench and vibrations of the glass with PET-MAD, 6 runs (122 atoms): 2,250 to 2,827 s each on 4 vCPUs (AMD EPYC).", "r²SCAN relaxation of the glass in our DFT code, 6 runs (122 atoms): 107 to 563 s each on 16 vCPUs (AMD EPYC, Intel Xeon).", "levels of the glass in our DFT code, once with HSE06 and twice with dielectric-dependent PBE0, 6 runs (122 atoms): 237 to 898 s each on 16 vCPUs (AMD EPYC, Intel Xeon).", "melt and quench of the insulator on the channel with PET-MAD, 10 runs (305 atoms): 1,563 to 2,465 s each on 16 vCPUs (AMD EPYC).", "r²SCAN relaxation of the stack in our DFT code, 10 runs (395 atoms): 376 to 1,058 s each on 16 vCPUs (AMD EPYC, Intel Xeon)."]}